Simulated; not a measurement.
{"formula": "TiMoP", "space_group": "P-62m", "property": "electric field gradients and quadrupole couplings", "method": {"name": "r²SCAN", "program": "dft", "known_error": "In our tests on 74 crystals, 83 quadrupole couplings of various elements lay typically 10% from the measured ones, and within 25% four times in five, though small ones can be far off."}, "notes": ["The gradients are for atoms at rest. Vzz is the tensor's principal value of largest size. A coupling is the size of eQVzz/h, for the isotope's tabulated quadrupole moment Q (Stone, IAEA, INDC(NDS)-0833, 2021). A site's number counts its element's sites in the structure's order."], "caution": "Some of these results are doubtful; see the notes after them.", "structure": {"cell": {"a": 6.717, "c": 3.286}, "sites": [["Ti", "3f", 0.4028, 0, 0], ["Mo", "3g", 0.7414, 0, 0.5], ["P", "1a", 0, 0, 0], ["P", "2d", "1/3", "2/3", 0.5]], "relaxed_in": "r²SCAN", "starting_structure": "a calculated one, made by putting other elements into a structure from the Materials Project or the Crystallography Open Database and relaxing it with the learned potential PET-OMat"}, "values": {"sites": {"Ti": {"Vzz_1e21_V_per_m2": -3.29, "asymmetry": 0.94, "Vzz_axis": "at right angles to c (towards a neighbouring P)", "isotope": "49Ti", "quadrupole_coupling_size_MHz": 19.6, "highest_NQR_line_MHz": 3.81}, "Mo": {"Vzz_1e21_V_per_m2": 3.82, "asymmetry": 0.19, "isotope": "95Mo", "quadrupole_coupling_size_MHz": 2.03, "highest_NQR_line_MHz": 0.606}, "P1": {"Vzz_1e21_V_per_m2": -1.51, "asymmetry": 0.0}, "P2": {"Vzz_1e21_V_per_m2": 0.46, "asymmetry": 0.0}}}, "ground_state": {"method": "r²SCAN", "program": "dft", "energy_above_hull_meV_per_atom": 0, "magnetic_order": "none"}, "notes_on_the_results": {"notes": ["At Mo, P1 and P2, a coarser mesh of k-points may change the gradient by up to a quarter, or by 0.04 × 10²¹ V/m² where it is small.", "Where the asymmetry is near 1, Vzz's sign and axis say little."]}, "run_times": {"this_property": ["r²SCAN single point with electric field gradients (9 atoms, 3,600 k-points): 17 s on 16 vCPUs (AMD EPYC).", "r²SCAN single point with electric field gradients (9 atoms, 1,900 k-points): 29 s on 4 vCPUs (AMD EPYC).", "Together these used 6.5 vCPU-minutes."]}}